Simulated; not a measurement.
{"material": "Sb(0001) on Pb-ended PbTiO₃(100) (tetragonal perovskite structure)", "family": "metal films on oxides and halides", "design": {"metal": "Sb(0001)", "substrate": "PbTiO3(100):Pb"}, "interface": "Sb(0001) on Pb-ended PbTiO₃(100) (tetragonal perovskite structure)", "metal_structure": "α-arsenic", "model": "A clean film on a clean face, at 0 K. It is strained to a common cell with at least six of its atoms to a layer, and never to a smaller one or a multiple of that, even where the two lattices match, so it usually meets the face at many different sites. The work of adhesion is the work to part them, or twice the metal's surface energy if that is less. The contact angle follows from it by the Young–Dupré equation.", "method": "r²SCAN+rVV10 with PAW, in the DFT code. The learned potential PET-MAD searched for the face's reconstruction and the film's placing, and DFT relaxed the lowest that it found, with the ceramic's lower half held and the film's outer layers rigid. There is no dipole correction. Each material's crystal, the ceramic's surface energy and the metal's were calculated once beforehand, and aren't among this design's timed runs. The crystals are from the DFT code, and a surface energy whose method isn't given above is from the DFT code.", "check_against_measurements": {"summary": "The work of adhesion was compared with published wetting, mostly read at second hand (Harding 1970, Ogino 1973, Li 1992, Gladkikh 2015, and others). Nearly all is of liquid drops, whose works were divided by 0.78, the median ratio of the liquids' measured tensions to the calculated surface energies. On 46 pairs, changes were 0.73 J/m² off, against 0.84 for predicting none, but changes of substrate alone were no better than predicting none, and Fe, Co and Ni on silica came out about 1 J/m² too low. So the least change is supported only for a change of metal. A single contact angle, fitted to all pairs, does better, at 0.60. Pairs that reacted in the laboratory were left out, though some are allowed here, such as Ti on MgO. The angle was not scored, and the height and the barrier are unchecked. Three pairs that were found later, on Y₂O₃ and BaTiO₃, were missed by 0.4 to 0.6 J/m², and leave those figures nearly as they are. Only 16 of the listed crystals were compared, so the rest are unchecked, as are films of Sb, Bi and compounds.", "properties": {"work of adhesion": {"bar": "missed, with an error in a change of 0.73 J/m² where at most 0.45 was allowed, and 73% of signs right where 80% were needed", "least_change_taken_as_resolved": "0.8 J/m²"}}, "failed": {"a work of adhesion's change between two substrates": "an error in a change of 0.68 J/m², against a bar of 0.45 and 0.60 for predicting no change"}}, "warnings": ["This face's ending names its highest atoms, or an ionic crystal's highest cation, which needn't make up its whole outer plane.", "There is no Hubbard U, and no spin unless the metal is a magnet, so electrons that pass to the oxide's cations are poorly described.", "There is no spin–orbit coupling, which weakens the bonds of metallic bismuth, and lowers the conduction edge of a compound of lead or bismuth."], "work_of_adhesion_J_per_m2": 0.29, "work_to_part_J_per_m2": 0.29, "work_to_part_before_sides_relax_J_per_m2": 0.3, "work_to_part_by_PET_MAD_J_per_m2": 0.14, "given_back_as_sides_relax_J_per_m2": {"film": 0.0, "ceramic": 0.0}, "contact_angle_degrees": 92, "metal_surface_energy_J_per_m2": 0.3, "ceramic_surface_energy_mean_of_both_faces_J_per_m2": 1.07, "first_layer_above_highest_ceramic_atom_angstrom": 3.4, "first_layer_to_nearest_ceramic_atom": {"Sb–Ti": {"least_angstrom": 5.48, "mean_angstrom": 5.65, "film_atoms": 7, "film_atoms_near_the_least": 6, "near_means_within_angstrom": 0.35}, "Sb–O": {"least_angstrom": 3.8, "mean_angstrom": 3.99, "film_atoms": 7, "film_atoms_near_the_least": 5, "near_means_within_angstrom": 0.35}, "Sb–Pb": {"least_angstrom": 3.52, "mean_angstrom": 3.66, "film_atoms": 7, "film_atoms_near_the_least": 6, "near_means_within_angstrom": 0.35}}, "in_the_top_angstrom_of_a_cell_of_the_bare_face": "1 Pb and 1 O", "area_angstrom2": 114.3, "film_principal_strains": [0.0547, -0.0454], "angle_as_laid_between_film_shortest_in_plane_bond_and_face_shortest_repeat_degrees": 25.0, "k_mesh": [6, 1, 1], "electron_barrier_with_HSE06_edges_eV": 2.18, "ceramic_HSE06_gap_on_its_mesh_eV": 2.92, "barrier_range_over_the_middle_atoms_eV": 0.15, "barrier_definition": "The bulk's HSE06 conduction edge, lined up on the electrostatic potential at the slab's middle atoms, less the slab's r²SCAN+rVV10 Fermi level. The range is the span of those atoms' line-ups. That span is between single sites of a thin, relaxed slab, and isn't the mean's error. In 173 test designs the innermost atoms alone moved the mean by at most about 0.25 eV.", "crystals": ["PbTiO₃ is indexed in P4mm, with a = 3.874 Å, c = 4.215 Å, as DFT relaxed it. It started from the Crystallography Open Database's entry 2107521, which PET-MAD relaxed first.", "Sb is indexed in R-3m, with a = 4.328 Å, c = 11.344 Å, as DFT relaxed it. It started from the Crystallography Open Database's entry 9009655, which PET-MAD relaxed first."], "structure_relaxed_by_PET_MAD": {"cell_angstrom": [[0.0, 4.215, 0.0], [-27.121, 0.0, 0.0], [0.0, 0.0, 33.584]], "elements": ["Ti", "Ti", "Ti", "Ti", "Ti", "Ti", "Ti", "O", "O", "O", "O", "O", "O", "O", "O", "O", "O", "O", "O", "O", "O", "Pb", "Pb", "Pb", "Pb", "Pb", "Pb", "Pb", "O", "O", "O", "O", "O", "O", "O", "Ti", "Ti", "Ti", "Ti", "Ti", "Ti", "Ti", "O", "O", "O", "O", "O", "O", "O", "O", "O", "O", "O", "O", "O", "O", "Pb", "Pb", "Pb", "Pb", "Pb", "Pb", "Pb", "O", "O", "O", "O", "O", "O", "O", "Ti", "Ti", "Ti", "Ti", "Ti", "Ti", "Ti", "O", "O", "O", "O", "O", "O", "O", "O", "O", "O", "O", "O", "O", "O", "Pb", "Pb", "Pb", "Pb", "Pb", "Pb", "Pb", "O", "O", "O", "O", "O", "O", "O", "Sb", "Sb", "Sb", "Sb", "Sb", "Sb", "Sb", "Sb", "Sb", "Sb", "Sb", "Sb", "Sb", "Sb", "Sb", "Sb", "Sb", "Sb", "Sb", "Sb", "Sb", "Sb", "Sb", "Sb", "Sb", "Sb", "Sb", "Sb", "Sb", "Sb", "Sb", "Sb", "Sb", "Sb", "Sb", "Sb", "Sb", "Sb", "Sb", "Sb", "Sb", "Sb"], "positions_angstrom": [[-21.309, 1.942, 5.698], [-17.435, 1.942, 5.698], [-13.56, 1.942, 5.698], [-9.686, 1.942, 5.698], [-5.812, 1.942, 5.698], [-1.937, 1.942, 5.698], [-25.184, 1.942, 5.698], [-21.309, 3.693, 5.649], [-17.435, 3.693, 5.649], [-13.561, 3.693, 5.649], [-9.686, 3.693, 5.649], [-5.812, 3.693, 5.649], [-1.938, 3.693, 5.649], [-25.184, 3.693, 5.649], [-23.247, 1.622, 5.5], [-19.372, 1.622, 5.5], [-15.498, 1.622, 5.5], [-11.624, 1.622, 5.5], [-7.749, 1.622, 5.5], [-3.875, 1.622, 5.5], [-0.0, 1.622, 5.5], [-23.246, 4.158, 7.38], [-19.372, 4.158, 7.38], [-15.498, 4.158, 7.38], [-11.623, 4.158, 7.38], [-7.749, 4.158, 7.38], [-3.874, 4.158, 7.38], [0.0, 4.158, 7.38], [-21.309, 1.634, 7.504], [-17.435, 1.634, 7.504], [-13.561, 1.634, 7.504], [-9.686, 1.634, 7.504], [-5.812, 1.634, 7.504], [-1.938, 1.634, 7.504], [-25.184, 1.634, 7.504], [-21.309, 1.966, 9.474], [-17.435, 1.966, 9.474], [-13.56, 1.966, 9.474], [-9.686, 1.966, 9.474], [-5.812, 1.966, 9.474], [-1.937, 1.966, 9.474], [-25.183, 1.966, 9.474], [-21.309, 3.73, 9.474], [-17.435, 3.73, 9.474], [-13.56, 3.73, 9.474], [-9.686, 3.73, 9.474], [-5.812, 3.73, 9.474], [-1.937, 3.73, 9.474], [-25.183, 3.73, 9.474], [-23.246, 1.606, 9.474], [-19.372, 1.606, 9.474], [-15.498, 1.606, 9.474], [-11.623, 1.606, 9.474], [-7.749, 1.606, 9.474], [-3.874, 1.606, 9.474], [0.0, 1.606, 9.474], [-23.242, 0.046, 11.378], [-19.368, 0.046, 11.38], [-15.493, 0.043, 11.38], [-11.62, 0.044, 11.374], [-7.745, 0.041, 11.384], [-3.872, 0.046, 11.375], [0.003, 0.043, 11.382], [-21.306, 1.61, 11.385], [-17.433, 1.613, 11.388], [-13.563, 1.606, 11.384], [-9.679, 1.608, 11.388], [-5.817, 1.608, 11.386], [-1.931, 1.608, 11.386], [-25.187, 1.611, 11.387], [-21.305, 1.994, 13.401], [-17.428, 1.994, 13.403], [-13.555, 1.986, 13.403], [-9.682, 1.985, 13.406], [-5.804, 1.987, 13.404], [-1.935, 1.988, 13.404], [-25.175, 1.993, 13.403], [-21.298, 3.765, 13.387], [-17.44, 3.764, 13.394], [-13.554, 3.757, 13.386], [-9.687, 3.755, 13.393], [-5.813, 3.756, 13.389], [-1.929, 3.759, 13.391], [-25.191, 3.762, 13.392], [-23.241, 1.601, 13.342], [-19.366, 1.595, 13.358], [-15.493, 1.591, 13.356], [-11.619, 1.594, 13.343], [-7.745, 1.581, 13.372], [-3.87, 1.598, 13.338], [-27.116, 1.587, 13.37], [-23.231, 0.191, 15.247], [-19.357, 0.219, 15.256], [-15.484, 0.209, 15.268], [-11.608, 0.165, 15.224], [-7.733, 0.226, 15.283], [-3.857, 0.166, 15.234], [0.017, 0.226, 15.268], [-21.312, 1.603, 15.238], [-17.426, 1.602, 15.244], [-13.551, 1.589, 15.238], [-9.694, 1.59, 15.245], [-5.792, 1.592, 15.242], [-1.947, 1.594, 15.24], [-25.165, 1.599, 15.241], [-7.522, 5.899, 18.846], [-3.631, 8.312, 18.914], [-26.89, 6.464, 18.865], [-15.266, 5.293, 18.888], [-11.384, 7.708, 18.904], [-23.003, 4.68, 18.928], [-19.142, 7.048, 18.882], [-6.183, 8.053, 20.356], [-2.288, 6.241, 20.387], [-25.558, 4.405, 20.374], [-13.92, 7.451, 20.38], [-10.037, 5.64, 20.374], [-21.656, 6.83, 20.404], [-17.799, 4.992, 20.373], [-8.643, 7.716, 22.792], [-4.769, 5.91, 22.792], [-0.894, 4.104, 22.792], [-16.392, 7.114, 22.792], [-12.517, 5.308, 22.792], [-24.14, 6.512, 22.792], [-20.266, 4.706, 22.792], [-7.352, 5.709, 24.303], [-3.477, 8.118, 24.303], [-26.723, 6.311, 24.303], [-15.1, 5.107, 24.303], [-11.226, 7.516, 24.303], [-22.849, 4.505, 24.303], [-18.975, 6.913, 24.303], [-6.06, 7.917, 26.574], [-2.186, 6.111, 26.574], [-25.432, 4.304, 26.574], [-13.809, 7.315, 26.574], [-9.934, 5.508, 26.574], [-21.558, 6.713, 26.574], [-17.683, 4.906, 26.574], [-8.643, 7.716, 28.084], [-4.769, 5.91, 28.084], [-0.894, 4.104, 28.084], [-16.392, 7.114, 28.084], [-12.517, 5.308, 28.084], [-24.14, 6.512, 28.084], [-20.266, 4.706, 28.084]]}, "structure_relaxed_by_DFT": {"cell_angstrom": [[0.0, 4.215, 0.0], [-27.121, 0.0, 0.0], [0.0, 0.0, 33.584]], "elements": ["Ti", "Ti", "Ti", "Ti", "Ti", "Ti", "Ti", "O", "O", "O", "O", "O", "O", "O", "O", "O", "O", "O", "O", "O", "O", "Pb", "Pb", "Pb", "Pb", "Pb", "Pb", "Pb", "O", "O", "O", "O", "O", "O", "O", "Ti", "Ti", "Ti", "Ti", "Ti", "Ti", "Ti", "O", "O", "O", "O", "O", "O", "O", "O", "O", "O", "O", "O", "O", "O", "Pb", "Pb", "Pb", "Pb", "Pb", "Pb", "Pb", "O", "O", "O", "O", "O", "O", "O", "Ti", "Ti", "Ti", "Ti", "Ti", "Ti", "Ti", "O", "O", "O", "O", "O", "O", "O", "O", "O", "O", "O", "O", "O", "O", "Pb", "Pb", "Pb", "Pb", "Pb", "Pb", "Pb", "O", "O", "O", "O", "O", "O", "O", "Sb", "Sb", "Sb", "Sb", "Sb", "Sb", "Sb", "Sb", "Sb", "Sb", "Sb", "Sb", "Sb", "Sb", "Sb", "Sb", "Sb", "Sb", "Sb", "Sb", "Sb", "Sb", "Sb", "Sb", "Sb", "Sb", "Sb", "Sb", "Sb", "Sb", "Sb", "Sb", "Sb", "Sb", "Sb", "Sb", "Sb", "Sb", "Sb", "Sb", "Sb", "Sb"], "positions_angstrom": [[-21.309, 1.942, 5.698], [-17.435, 1.942, 5.698], [-13.56, 1.942, 5.698], [-9.686, 1.942, 5.698], [-5.812, 1.942, 5.698], [-1.937, 1.942, 5.698], [-25.184, 1.942, 5.698], [-21.309, 3.693, 5.649], [-17.435, 3.693, 5.649], [-13.561, 3.693, 5.649], [-9.686, 3.693, 5.649], [-5.812, 3.693, 5.649], [-1.938, 3.693, 5.649], [-25.184, 3.693, 5.649], [-23.247, 1.622, 5.5], [-19.372, 1.622, 5.5], [-15.498, 1.622, 5.5], [-11.624, 1.622, 5.5], [-7.749, 1.622, 5.5], [-3.875, 1.622, 5.5], [-0.0, 1.622, 5.5], [-23.246, 4.158, 7.38], [-19.372, 4.158, 7.38], [-15.498, 4.158, 7.38], [-11.623, 4.158, 7.38], [-7.749, 4.158, 7.38], [-3.874, 4.158, 7.38], [0.0, 4.158, 7.38], [-21.309, 1.634, 7.504], [-17.435, 1.634, 7.504], [-13.561, 1.634, 7.504], [-9.686, 1.634, 7.504], [-5.812, 1.634, 7.504], [-1.938, 1.634, 7.504], [-25.184, 1.634, 7.504], [-21.309, 1.966, 9.474], [-17.435, 1.966, 9.474], [-13.56, 1.966, 9.474], [-9.686, 1.966, 9.474], [-5.812, 1.966, 9.474], [-1.937, 1.966, 9.474], [-25.183, 1.966, 9.474], [-21.309, 3.73, 9.474], [-17.435, 3.73, 9.474], [-13.56, 3.73, 9.474], [-9.686, 3.73, 9.474], [-5.812, 3.73, 9.474], [-1.937, 3.73, 9.474], [-25.183, 3.73, 9.474], [-23.246, 1.606, 9.474], [-19.372, 1.606, 9.474], [-15.498, 1.606, 9.474], [-11.623, 1.606, 9.474], [-7.749, 1.606, 9.474], [-3.874, 1.606, 9.474], [0.0, 1.606, 9.474], [-23.247, 0.033, 11.346], [-19.372, 0.031, 11.35], [-15.498, 0.032, 11.349], [-11.624, 0.032, 11.346], [-7.75, 0.03, 11.352], [-3.876, 0.032, 11.344], [0.0, 0.029, 11.352], [-21.307, 1.608, 11.38], [-17.435, 1.61, 11.383], [-13.565, 1.607, 11.379], [-9.68, 1.61, 11.382], [-5.82, 1.607, 11.38], [-1.93, 1.608, 11.38], [-25.189, 1.609, 11.382], [-21.311, 1.981, 13.377], [-17.435, 1.982, 13.38], [-13.562, 1.98, 13.376], [-9.687, 1.982, 13.379], [-5.814, 1.979, 13.376], [-1.939, 1.981, 13.375], [-25.184, 1.98, 13.379], [-21.303, 3.759, 13.37], [-17.442, 3.758, 13.378], [-13.56, 3.759, 13.368], [-9.688, 3.758, 13.376], [-5.816, 3.756, 13.369], [-1.932, 3.758, 13.37], [-25.191, 3.756, 13.374], [-23.248, 1.599, 13.318], [-19.372, 1.596, 13.332], [-15.5, 1.592, 13.332], [-11.624, 1.603, 13.317], [-7.75, 1.586, 13.344], [-3.876, 1.604, 13.308], [-27.121, 1.587, 13.344], [-23.248, 0.145, 15.166], [-19.376, 0.201, 15.195], [-15.498, 0.174, 15.194], [-11.626, 0.165, 15.164], [-7.751, 0.207, 15.22], [-3.877, 0.14, 15.148], [-0.004, 0.219, 15.22], [-21.321, 1.587, 15.217], [-17.431, 1.587, 15.225], [-13.56, 1.586, 15.215], [-9.696, 1.587, 15.222], [-5.798, 1.583, 15.217], [-1.955, 1.586, 15.214], [-25.169, 1.584, 15.222], [-7.537, 5.883, 18.591], [-3.628, 8.296, 18.681], [-26.914, 6.454, 18.572], [-15.271, 5.306, 18.621], [-11.383, 7.658, 18.65], [-23.008, 4.706, 18.656], [-19.152, 7.036, 18.593], [-6.212, 8.033, 20.105], [-2.289, 6.228, 20.159], [-25.585, 4.392, 20.086], [-13.943, 7.452, 20.123], [-10.052, 5.594, 20.141], [-21.672, 6.85, 20.139], [-17.822, 4.976, 20.1], [-8.627, 7.724, 22.466], [-4.753, 5.917, 22.466], [-0.878, 4.111, 22.466], [-16.376, 7.122, 22.466], [-12.502, 5.315, 22.466], [-24.125, 6.519, 22.466], [-20.25, 4.713, 22.466], [-7.336, 5.716, 23.976], [-3.461, 8.125, 23.976], [-26.708, 6.319, 23.976], [-15.084, 5.114, 23.976], [-11.21, 7.523, 23.976], [-22.833, 4.512, 23.976], [-18.959, 6.921, 23.976], [-6.044, 7.924, 26.247], [-2.17, 6.118, 26.247], [-25.416, 4.311, 26.247], [-13.793, 7.322, 26.247], [-9.919, 5.516, 26.247], [-21.542, 6.72, 26.247], [-17.667, 4.914, 26.247], [-8.627, 7.724, 27.758], [-4.753, 5.917, 27.758], [-0.878, 4.111, 27.758], [-16.376, 7.122, 27.758], [-12.502, 5.315, 27.758], [-24.125, 6.519, 27.758], [-20.25, 4.713, 27.758]]}, "run_times": ["search of a film's placings with PET-MAD (147 atoms): 105 s on 16 vCPUs (AMD EPYC).", "r²SCAN+rVV10 relaxation of a slab, 5 runs (42 to 147 atoms): 47 to 324 s each on 16 vCPUs (AMD EPYC).", "r²SCAN+rVV10 relaxation of a joined cell (147 atoms): 473 s on 16 vCPUs (AMD EPYC).", "r²SCAN+rVV10 relaxation of a bare slab, 2 runs (105 atoms): 83 to 187 s each on 16 vCPUs (AMD EPYC).", "r²SCAN+rVV10 relaxation of a bare film in the DFT code, 2 runs (42 atoms): 60 to 150 s each on 16 vCPUs (AMD EPYC, Intel Xeon).", "r²SCAN+rVV10 single point of a crystal (5 atoms): 5 s on 16 vCPUs (AMD EPYC).", "HSE06 single point of a crystal (5 atoms): 7 s on 16 vCPUs (AMD EPYC).", "r²SCAN+rVV10 single point of a joined cell (147 atoms): 96 s on 16 vCPUs (AMD EPYC)."]}